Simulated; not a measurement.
{"formula": "C10H12AgN3O6", "space_group": "P-1", "property": "relaxed structure and formation energy", "method": {"name": "r²SCAN+rVV10", "program": "dft", "known_error": "On molecular and organic crystals with hydrogen in our tests, none with a Hubbard U, it put 14 formation energies 0.1 eV per atom below their measured enthalpies, and made volumes 5% too small, on average. Its competing phases and elements may have used any of our builds. Put on one zero, their energies agreed within 0.13 meV per atom in nine of ten, but about one magnetic run in fifty ended in another state."}, "notes": ["The hull is built from a list of measured and predicted phases of these elements, in the same method. Most of those were relaxed by a learned potential and then loosely by DFT, which in a few left the potential's cell as it was.", "In our tests the cohesive energies of 22 transition metals missed by 0.4 eV per atom on average, and a compound carries its elements' errors in proportion.", "The formation energy leaves out zero-point energy, which matters with so much hydrogen.", "The cohesive energy is relative to free atoms, and not to free molecules.", "An organic compound can lie far above the hull and still keep, since its bonds change only over high barriers.", "The groups are judged by their atoms' distances, and leave out bonds to metals.", "A label such as C1 counts that element's sites, in the structure's order.", "The formation energy is relative to fcc Ag, graphite, O₂ molecules, N₂ molecules and H₂ molecules.", "Our list of phases has no other structure of this formula, so none was compared.", "r²SCAN+rVV10 puts Cu's and Ag's filled d levels too high, so such a compound's gap is typically 0.6 to 1.1 eV too narrow, and can close."], "values": {"formation_energy_eV_per_atom": -0.297, "energy_above_hull_meV_per_atom": 343, "cohesive_energy_eV_per_atom": 4.67, "band_gap_eV": 2.65, "gap_is_direct": true, "least_direct_gap_eV": 2.65, "density_g_per_cm3": 2.07, "volume_Å3_per_atom": 9.5, "magnetic_order": "none", "covalent_groups_of_non_metals_per_formula_unit": {"C5H5NO": 2, "NO3": 1, "H2O": 1}, "dimensions_of_bonding": 0, "is_polar": false, "nearest_neighbours_Å": {"O–H": 0.97, "C–H": 1.08, "O–N": 1.24, "C–N": 1.34, "C–O": 1.34, "Ag–N": 2.14}, "neighbours": {"Ag": "2 N at 2.14 Å (171° apart), 2 O at 2.69 and 2.82 Å and 1 Ag at 3.05 Å [AgN₂O₂, with angles of 85 to 171°; 1 more O at 3.25 Å]", "C1, C4, C6 and C9": "1 H at 1.08 Å, 1 N at 1.34 Å and 1 C at 1.38 to 1.40 Å (N–C–C 121 to 123°)", "C2, C3, C8 and C10": "1 H at 1.08 Å and 2 C at 1.38 to 1.40 Å (C–C–C 118 to 120°)", "C5 and C7": "1 O at 1.34 to 1.35 Å and 2 C at 1.39 to 1.40 Å", "O1 and O3": "1 N at 1.24 to 1.27 Å and 1 Ag at 2.69 to 2.82 Å (N–O–Ag 105 to 133°)", "O2": "1 N at 1.25 Å", "O4 and O5": "1 H at 0.99 to 1.00 Å and 1 C at 1.34 to 1.35 Å", "O6": "2 H at 0.97 and 0.98 Å (107° apart)", "N1 and N3": "2 C at 1.34 Å (119° apart) and 1 Ag at 2.14 Å", "N2": "3 O (1 at 1.24, 1 at 1.25 and 1 at 1.27 Å)", "H1, H2, H3, H5, H6, H7, H8 and H12": "1 C at 1.08 Å", "H4 and H11": "1 O at 0.99 to 1.00 Å, facing 1 O at 1.62 to 1.69 Å (O–H···O 166 to 174°)", "H9 and H10": "1 O at 0.97 to 0.98 Å, facing 1 O at 1.86 to 1.96 Å (O–H···O 158 to 164°)"}, "shortest_distances_of_other_pairs_Å": {"Ag–C": 3.02}, "lowest_mixture_of_other_formulas": [{"formula": "NH4HCO3", "space_group": "Pccn", "share_of_atoms": 0.469, "formation_energy_eV_per_atom": -0.965, "structure_is_from": "the Materials Project"}, {"formula": "NH4CH2O2N", "space_group": "Ibam", "share_of_atoms": 0.258, "formation_energy_eV_per_atom": -0.731, "structure_is_from": "the Materials Project"}, {"formula": "C", "share_of_atoms": 0.242}, {"formula": "Ag", "share_of_atoms": 0.031}], "energy_above_that_mixture_meV_per_atom": 343}, "structure": {"cell": {"a": 7.751, "b": 8.441, "c": 10.298, "alpha": 80.69, "beta": 70.34, "gamma": 73.93}, "sites": [["Ag", "2i", 0.1939, 0.0381, 0.4413], ["C", "2i", 0.0233, 0.6699, 0.6964], ["C", "2i", 0.0223, 0.1957, 0.0676], ["C", "2i", 0.0921, 0.6467, 0.9097], ["C", "2i", 0.1075, 0.1097, 0.1654], ["C", "2i", 0.1121, 0.5763, 0.7906], ["C", "2i", 0.3389, 0.9492, 0.6926], ["C", "2i", 0.438, 0.8561, 0.7817], ["C", "2i", 0.4415, 0.356, 0.3763], ["C", "2i", 0.457, 0.7437, 0.5405], ["C", "2i", 0.4513, 0.3015, 0.2535], ["O", "2i", 0.0711, 0.3001, 0.615], ["O", "2i", 0.1583, 0.6649, 0.191], ["O", "2i", 0.1985, 0.7466, 0.3659], ["O", "2i", 0.2187, 0.4212, 0.7668], ["O", "2i", 0.4202, 0.924, 0.8955], ["O", "2i", 0.4649, 0.3156, 0.9365], ["N", "2i", 0.082, 0.1761, 0.2824], ["N", "2i", 0.0971, 0.7039, 0.3133], ["N", "2i", 0.347, 0.8936, 0.576], ["H", "2i", 0.0388, 0.6212, 0.6008], ["H", "2i", 0.0453, 0.1392, 0.9741], ["H", "2i", 0.1628, 0.5776, 0.9831], ["H", "2i", 0.1732, 0.373, 0.7062], ["H", "2i", 0.1977, -0.0136, 0.1512], ["H", "2i", 0.2503, 0.0712, 0.7177], ["H", "2i", 0.3557, 0.4768, 0.4077], ["H", "2i", 0.3751, 0.3776, 0.1856], ["H", "2i", 0.3901, 0.3209, 0.8763], ["H", "2i", 0.4117, 0.6696, 0.123], ["H", "2i", 0.4802, 0.8403, 0.9581], ["H", "2i", 0.4608, 0.7046, 0.4443]], "relaxed_in": "r²SCAN+rVV10", "before_relaxation": {"source": "a measured one from the Crystallography Open Database", "space_group": "P-1", "cell": {"a": 7.991, "b": 8.861, "c": 10.399, "alpha": 81.37, "beta": 71.64, "gamma": 72.01}, "sites": [["Ag", "2i", 0.1986, 0.0442, 0.4399], ["C", "2i", 0.0207, 0.6722, 0.6976], ["C", "2i", 0.022, 0.1965, 0.0719], ["C", "2i", 0.087, 0.6501, 0.9076], ["C", "2i", 0.1049, 0.1133, 0.1693], ["C", "2i", 0.106, 0.5824, 0.7916], ["C", "2i", 0.3391, 0.9458, 0.6892], ["C", "2i", 0.4323, 0.8531, 0.7791], ["C", "2i", 0.4496, 0.3484, 0.376], ["C", "2i", 0.4538, 0.749, 0.5393], ["C", "2i", 0.4597, 0.2974, 0.2551], ["O", "2i", 0.0717, 0.2994, 0.6194], ["O", "2i", 0.1568, 0.6539, 0.2011], ["O", "2i", 0.1796, 0.7526, 0.3667], ["O", "2i", 0.211, 0.4298, 0.7703], ["O", "2i", 0.4111, 0.919, 0.8937], ["O", "2i", 0.4806, 0.3021, 0.9247], ["N", "2i", 0.0825, 0.1775, 0.2838], ["N", "2i", 0.0885, 0.704, 0.3151], ["N", "2i", 0.3483, 0.8954, 0.5733], ["H", "2i", 0.0355, 0.6265, 0.6184], ["H", "2i", 0.0396, 0.149, 0.9929], ["H", "2i", 0.1465, 0.5933, 0.971], ["H", "2i", 0.165, 0.39, 0.726], ["H", "2i", 0.1784, 0.0096, 0.1547], ["H", "2i", 0.2669, 0.0481, 0.7118], ["H", "2i", 0.3769, 0.4497, 0.4012], ["H", "2i", 0.3951, 0.3629, 0.1977], ["H", "2i", 0.413, 0.306, 0.875], ["H", "2i", 0.416, 0.689, 0.125], ["H", "2i", 0.461, 0.846, 0.943], ["H", "2i", 0.4622, 0.7125, 0.4576]]}}, "measured": ["Measured at an unlisted temperature: a = 7.991 Å, b = 8.861 Å, c = 10.399 Å, α = 81.37°, β = 71.64° and γ = 72.01° (Lu et al., Acta Crystallographica E, 2005; COD 2206919). The relaxed volume is 8.4% smaller. In the measured cell, the relaxed fractional coordinates put every atom but H within 0.18 Å of its measured place, and every H within 0.26 Å. A measured place of H is often rough, above all where it was found with X-rays, which hardly see H and put it too near the atom that it is bonded to."], "notes_on_the_results": {"notes": ["DFT reaches this structure both by itself and after a learned potential has taken the relaxation's first steps. No distortion of lower symmetry was looked for, except any that an order of spins or orbitals brings, so the crystal may be unstable against one.", "Its volume ends 8% smaller than in the measured structure from which it began. The calculation leaves out thermal and zero-point expansion.", "The strongest bonds, judged by their lengths, form separate Ag₂C₂₀O₄N₄H₂₀, NO₃ and H₂O groups, and the shortest contact between those is O–H at 1.62 Å. Between atoms other than H it is O–O at 2.60 Å.", "No moments survive from a start with parallel spins.", "The band gap is direct, at the zone-boundary point k = (0, 0.5, 0.5). The valence bands are as high at the zone-boundary point k = (0, 0.5, 0), to within 0.01 eV. Here k is in the reciprocal axes of the conventional cell."]}, "run_times": {"relaxation_and_ground_state": ["The learned potential PET-MAD, first guess at the structure, which DFT may not use (64 atoms): 25 s on 4 vCPUs (Intel Xeon).", "r²SCAN+rVV10 single point, 2 runs (64 atoms, 18 k-points, spin-polarised): 20 to 47 s each on 16 vCPUs (Intel Xeon).", "r²SCAN+rVV10 relaxation, 5 runs (64 atoms): from 6 s (12 k-points, 2 steps) to 31 s (18 k-points, 14 steps) on 16 vCPUs, summing to 1.8 min.", "r²SCAN+rVV10 single point with band energies, 2 runs (64 atoms, 18 k-points): 24 s (bands at 94 k-points) and 29 s (bands at 45 k-points) on 16 vCPUs.", "Together these used 62 vCPU-minutes."]}}